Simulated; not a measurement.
{"formula": "Ba4FeNbO8", "space_group": "P2_1/c", "property": "electric field gradients and quadrupole couplings", "method": {"name": "r²SCAN+U (U = 2.5 eV on Fe)", "program": "dft", "known_error": "In our tests on 74 crystals, none a known magnet or with a U, 83 quadrupole couplings lay typically 10% from the measured ones, but small ones can be far off, and in four salts with nearly degenerate d orbitals Fe's Mössbauer splittings were mostly 1.6 to 3 times too large."}, "notes": ["The gradients are for atoms at rest. Vzz is the tensor's principal value of largest size. A coupling is the size of eQVzz/h, for the isotope's tabulated quadrupole moment Q (Stone, IAEA, INDC(NDS)-0833, 2021). A site's number counts its element's sites in the structure's order.", "The gradients are those of the magnetic state, whose order, uneven filling of the orbitals or slight distortion can give a site a gradient or an asymmetry that the structure's symmetry forbids. Where it makes a site's atoms differ, the largest is given. An NQR line leaves out the hyperfine field of that order, which would split it.", "The remaining notes are on the crystal's structure and ground state.", "In our tests on oxides, the gap in r²SCAN with a U missed measured ones by 0.5 eV on average, and was about as often too wide as too narrow.", "r²SCAN+U can choose the wrong magnetic order, or give one to a crystal that really has none."], "caution": "Some of these results are doubtful; see the notes after them.", "structure": {"cell": {"a": 7.55, "b": 6.005, "c": 21.041, "beta": 98.07}, "sites": [["Ba", "4e", 0.0135, 0.2446, 0.3618], ["Ba", "4e", 0.2016, 0.2282, 0.0478], ["Ba", "4e", 0.3511, 0.7266, 0.2879], ["Ba", "4e", 0.4663, 0.7393, 0.0982], ["Fe", "4e", 0.2359, 0.7197, 0.9404], ["Nb", "4e", 0.1564, 0.2387, 0.2122], ["O", "4e", -0.0005, 0.4973, 0.7513], ["O", "4e", 0.0493, 0.7332, 0.3678], ["O", "4e", 0.1563, 0.6987, 0.5185], ["O", "4e", 0.2626, 0.0895, 0.4452], ["O", "4e", 0.2768, 0.0291, 0.6707], ["O", "4e", 0.2838, 0.007, 0.1773], ["O", "4e", 0.3111, 0.2421, 0.7922], ["O", "4e", 0.4436, 0.6591, 0.4169]], "relaxed_in": "r²SCAN+U (U = 2.5 eV on Fe)", "starting_structure": "a calculated one from the Materials Project"}, "values": {"sites": {"Ba1": {"Vzz_1e21_V_per_m2": -11.4, "asymmetry": 0.23, "isotope": "137Ba", "quadrupole_coupling_size_MHz": 65.1, "highest_NQR_line_MHz": 32.8}, "Ba2": {"Vzz_1e21_V_per_m2": 12.9, "asymmetry": 0.62, "isotope": "137Ba", "quadrupole_coupling_size_MHz": 73.4, "highest_NQR_line_MHz": 39.0}, "Ba3": {"Vzz_1e21_V_per_m2": -9.79, "asymmetry": 0.34, "isotope": "137Ba", "quadrupole_coupling_size_MHz": 55.9, "highest_NQR_line_MHz": 28.5}, "Ba4": {"Vzz_1e21_V_per_m2": -11.5, "asymmetry": 0.69, "isotope": "137Ba", "quadrupole_coupling_size_MHz": 65.9, "highest_NQR_line_MHz": 35.4}, "Fe": {"Vzz_1e21_V_per_m2": -5.15, "asymmetry": 0.89}, "Nb": {"Vzz_1e21_V_per_m2": 2.68, "asymmetry": 0.8, "Vzz_axis": "at 27° to its shortest bond (to O)", "isotope": "93Nb", "quadrupole_coupling_size_MHz": 20.7, "highest_NQR_line_MHz": 3.27}, "O1": {"Vzz_1e21_V_per_m2": 1.99, "asymmetry": 0.81, "isotope": "17O", "quadrupole_coupling_size_MHz": 1.23, "highest_NQR_line_MHz": 0.336}, "O2": {"Vzz_1e21_V_per_m2": 3.17, "asymmetry": 0.33, "isotope": "17O", "quadrupole_coupling_size_MHz": 1.96, "highest_NQR_line_MHz": 0.576}, "O3": {"Vzz_1e21_V_per_m2": 3.17, "asymmetry": 0.23, "isotope": "17O", "quadrupole_coupling_size_MHz": 1.96, "highest_NQR_line_MHz": 0.583}, "O4": {"Vzz_1e21_V_per_m2": 3.26, "asymmetry": 0.39, "isotope": "17O", "quadrupole_coupling_size_MHz": 2.02, "highest_NQR_line_MHz": 0.588}, "O5": {"Vzz_1e21_V_per_m2": -1.32, "asymmetry": 0.84, "isotope": "17O", "quadrupole_coupling_size_MHz": 0.818, "highest_NQR_line_MHz": 0.222}, "O6": {"Vzz_1e21_V_per_m2": 1.43, "asymmetry": 0.7, "isotope": "17O", "quadrupole_coupling_size_MHz": 0.885, "highest_NQR_line_MHz": 0.246}, "O7": {"Vzz_1e21_V_per_m2": -1.48, "asymmetry": 0.1, "isotope": "17O", "quadrupole_coupling_size_MHz": 0.917, "highest_NQR_line_MHz": 0.274}, "O8": {"Vzz_1e21_V_per_m2": 1.77, "asymmetry": 0.13, "isotope": "17O", "quadrupole_coupling_size_MHz": 1.09, "highest_NQR_line_MHz": 0.327}}}, "ground_state": {"method": "r²SCAN+U", "program": "dft", "energy_above_hull_meV_per_atom": 0, "magnetic_order": "ferrimagnetic", "kind_of_order_is_decided_in_this_method": false}, "notes_on_the_results": {"notes": ["By Löwdin's projections, Nb's d orbitals hold 3.10 electrons, and dxy + dx²−y² − (dxz + dyz)/2 − dz² is +0.02, with z along the axis of Vzz. These counts move charge from anions to cations, so they compare only between sites with like neighbours, and to about 0.03 electron. A positive imbalance makes Vzz more positive, but uneven p orbitals, which aren't counted, often outweigh it.", "Where the asymmetry is near 1, Vzz's sign and axis say little.", "The remaining notes are on the crystal's structure and ground state.", "The magnetic order is undecided, since the lowest states are too close to rank with confidence.", "The gap depends on the order: in r²SCAN+U and on the same k-points, another state, with opposed spins and no net moment, has a gap that is 0.11 eV wider."]}, "run_times": {"this_property": ["r²SCAN+U single point with electric field gradients (56 atoms, 48 k-points, spin-polarised): 8.6 min on 16 vCPUs (AMD EPYC).", "r²SCAN+U single point (56 atoms, 48 k-points, spin-polarised): 11 min on 16 vCPUs (AMD EPYC).", "Together these used 5.1 vCPU-hours."]}}